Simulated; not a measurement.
{"material": "amorphous Nb₅₇Ti₃₇Ta₆ oxide", "nominal_atomic_percent": {"Nb": 17.19, "O": 69.83, "Ta": 1.81, "Ti": 11.16}, "how_its_cells_were_made": "The learned potential PET-MAD-S 1.6 cooled 6 melts of about 100 atoms (starting temperature 3300 to 3800 K) at 73 to 84 K/ps, with its pressure corrected to DFT's, to 45% of their starting temperature, and then to 300 K in a few ps. VASP, in r²SCAN+rVV10 without spin, then relaxed each glass's atoms and volume at 0 K. Springs kept the hot anions from pairing. So fast a quench leaves more disorder than a real glass has, and the composition may really crystallise or unmix.", "cell": "Number 3 of 5. One cell's values scatter about the glass's.", "atoms_in_the_cell": {"Nb": 17, "O": 67, "Ta": 1, "Ti": 11}, "structure": {"method": "A learned potential's quench, last relaxed in r²SCAN+rVV10 by our DFT code.", "cubic_cell_side_angstrom": 10.784, "positions_angstrom": {"Nb": [[2.09, 3.27, 0.69], [7.92, 5.6, 3.52], [4.46, 0.95, 7.36], [0.58, 1.22, 8.31], [10.68, 8.5, 9.73], [6.14, 8.57, 2.19], [6.3, 6.48, 6.64], [1.59, 10.03, 3.49], [3.81, 6.05, 2.88], [7.94, 3.09, 0.66], [10.16, 3.52, 5.99], [2.79, 9.48, 8.98], [0.17, 6.44, 3.59], [5.0, 2.78, 2.67], [9.2, 6.82, 7.46], [10.1, 0.78, 4.64], [4.22, 3.92, 8.52]], "O": [[9.61, 5.17, 4.57], [4.61, 0.04, 5.62], [1.64, 10.53, 1.55], [5.08, 9.81, 1.23], [9.67, 2.55, 4.32], [10.55, 6.37, 9.34], [9.16, 1.78, 1.06], [3.81, 7.86, 9.47], [0.77, 1.61, 10.2], [8.73, 8.27, 8.93], [0.79, 10.1, 8.85], [7.96, 4.1, 2.49], [10.34, 5.27, 7.08], [2.51, 0.76, 7.76], [6.06, 9.66, 3.91], [9.93, 7.53, 0.62], [3.07, 3.15, 9.83], [0.93, 2.33, 1.81], [4.65, 10.2, 8.33], [7.89, 9.28, 2.12], [3.61, 2.74, 3.98], [5.22, 7.92, 5.97], [0.45, 8.37, 2.92], [2.07, 6.55, 2.92], [0.49, 3.18, 8.0], [9.21, 7.18, 3.17], [6.2, 1.8, 3.78], [8.68, 4.83, 0.13], [10.1, 9.91, 0.3], [9.53, 0.92, 8.36], [4.62, 7.76, 3.39], [3.14, 10.76, 10.31], [10.22, 10.68, 2.78], [7.23, 10.76, 8.99], [0.78, 6.85, 5.33], [6.62, 8.13, 0.07], [3.69, 2.94, 6.79], [3.49, 10.29, 3.16], [6.14, 7.71, 8.41], [1.61, 8.25, 10.22], [0.05, 1.52, 6.29], [2.52, 8.78, 4.76], [7.71, 5.8, 7.94], [3.67, 1.9, 1.45], [0.84, 4.45, 10.45], [1.23, 3.88, 5.32], [8.66, 2.95, 6.89], [0.01, 5.25, 2.06], [5.23, 2.31, 8.58], [6.88, 6.78, 2.48], [6.81, 5.51, 5.05], [7.76, 2.71, 9.58], [5.09, 5.24, 7.22], [6.47, 1.18, 6.71], [8.34, 0.16, 5.01], [1.32, 0.91, 4.14], [5.16, 5.09, 9.78], [0.0, 8.09, 7.64], [4.61, 6.86, 1.14], [2.99, 4.53, 1.62], [2.54, 5.09, 8.12], [6.22, 2.57, 1.1], [2.56, 8.8, 7.25], [0.2, 9.73, 5.24], [3.68, 5.4, 4.67], [8.19, 7.54, 6.14], [5.27, 4.57, 2.8]], "Ta": [[5.19, 6.93, 10.15]], "Ti": [[7.81, 1.6, 8.17], [6.53, 0.46, 4.94], [4.38, 9.06, 4.81], [3.53, 0.05, 1.31], [3.0, 3.81, 5.29], [9.66, 8.9, 1.97], [1.13, 8.45, 6.14], [10.22, 5.64, 0.37], [7.12, 9.01, 9.26], [0.04, 0.89, 1.02], [0.85, 4.9, 8.55]]}}, "density": {"method": "The volume that VASP's r²SCAN+rVV10 gave after the learned potential's quench.", "known_error": "It was 4% from the measured density (root mean square) in 45 oxide glasses and dense films.", "g_per_cm3": 4.45}, "thermal_conductivity": {"method": "Calculated by the harmonic theory of Allen and Feldman, in r²SCAN+rVV10 without spin, by our plane-wave PAW DFT code. That relaxed the cell's atoms again at its volume, to 0.003 eV/Å, and found its force constants by perturbation theory, at 500 eV and Γ. They were interpolated to 4×4×4 wavevectors, with the long-ranged forces of the Born charges. A mode's diffusivity sums its couplings to the others by the heat flux, and we gave that sum's delta function a Gaussian's standard deviation of 1.2 meV, which is four spacings of the lower half of the modes. The modes have Bose–Einstein statistics, and the structure is frozen at every temperature. Anharmonicity, the long free paths of sound waves, any electrons' heat and a film's interfaces are left out.", "known_error": "It usually reads low, and it failed its check on films. For about 55 bulk oxide glasses at room temperature, it gave a median 0.8 of the measured value, and 0.65 to 1.1 for eight in ten. About a quarter of those were measured as diffusivities, which we multiplied by our own heat capacities. For 19 oxide and nitride films the median was 0.8 too, but that range was 0.5 to 1.6, and it predicted the changes between one laboratory's films no better than assuming none. In–Zn and In–Ga–Zn oxides read 0.45 to 0.75, and no oxide of Hf or Zr could be checked. Other temperatures are nearly unchecked, and the cold values can be much lower still, as Si₃N₄'s was at 100 K.", "at_300_k_w_per_m_k": 0.933, "along_x_y_and_z_at_300_k_w_per_m_k": [0.96, 0.893, 0.946], "by_temperature_w_per_m_k": {"100 K": 0.445, "150 K": 0.633, "200 K": 0.768, "250 K": 0.864, "300 K": 0.933, "400 K": 1.02, "500 K": 1.07, "600 K": 1.11}}, "dielectric_response": {"method": "Perturbation theory in r²SCAN+rVV10 by our DFT code, on a shifted 2×2×2 mesh, with the ions' part from the harmonic modes at Γ. One soft mode can dominate that part in a cell.", "known_error": "These weren't themselves checked against measurements. In 356 oxide cells both constants were a median 2% above those of a method in VASP, whose static constant erred by about 25% against measured oxides. That one was 1.6 to 1.8 times too high for five of nine films with much La or Zr, and only 0.4 to 0.6 of the four highest measured constants, those of Nb₂O₅, SrTa₂O₆, LaLuO₃ and a bismuth borate.", "electronic_dielectric_constant": 5.11, "static_dielectric_constant": 32.4, "mean_born_charges_e": {"Nb": 6.65, "O": -2.66, "Ta": 5.97, "Ti": 5.41}}, "notes_on_the_results": {"remarks": ["One melt gave no relaxation. The relaxation stalled."]}, "run_times": ["r²SCAN+rVV10 relaxation, perturbation theory with a field and Allen–Feldman sums in our DFT code (96 atoms): 487 s on 16 vCPUs (AMD EPYC)."]}